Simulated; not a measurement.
{"formula": "SrNpAs2", "space_group": "R-3m", "property": "plasma frequency and Fermi velocity", "method": {"name": "r²SCAN+rVV10", "program": "The DFT code and BoltzTraP2 26.3.1", "known_error": "In our tests on 28 metals, its plasma frequencies missed the measured ones by 13% in the median and were mostly too high, most of all in the magnets Fe and FeSn, at 1.7 and 2.6 times the measured."}, "notes": ["BoltzTraP2 interpolated the bands from 299 irreducible k-points. The sums over the Fermi surface are at 300 K, without spin–orbit coupling. The plasma frequency is Drude's, unscreened. All electrons are taken to have one mean free path λ, which isn't calculated. Correlations that make electrons heavier are left out.", "In reality an actinide's 5f bands are much changed by spin–orbit coupling and by correlation, which are left out, so these figures are only a rough guide wherever those bands reach the Fermi level.", "These are the figures of the magnetic order that is given, and can change much with that order.", "The remaining notes are on the crystal's structure and ground state.", "A partly filled 5f shell has several states in r²SCAN, and a calculation can end in one that is up to 0.1 eV per atom above the lowest, with another gap and another ranking of the magnetic orders. In our tests, r²SCAN's volumes for metals with moments on uranium, plutonium or americium ran from 6% too small to 15% too large.", "The ground state's moments on neptunium are the spins alone, without the orbital moments that spin–orbit coupling brings. The real moments on neptunium, and their order, may be quite different, and in many such metals they vanish.", "DFT can miss strong correlation in the 5f bands of neptunium, so the real states at the Fermi level may be quite different.", "r²SCAN+rVV10 can give a metal moments that are too large, or that the real one lacks, and can choose the wrong order."], "caution": "Some of these results are doubtful; see the notes after them.", "values": {"plasma_frequency_eV": 2.16, "rms_fermi_velocity_1e5_m_per_s": 4.16, "resistivity_times_mean_free_path_1e-16_ohm_m2": 44.6, "lowest_plasma_frequency_eV": 0.11, "highest_plasma_frequency_eV": 2.64, "resistivity_times_mean_free_path_along_best_axis_1e-16_ohm_m2": 29.7, "resistivity_times_mean_free_path_along_worst_axis_1e-16_ohm_m2": null}, "structure": {"cell": {"a": 4.232, "c": 21.498}, "sites": [["Sr", "3a", 0, 0, 0], ["Np", "3b", 0, 0, 0.5], ["As", "6c", 0, 0, 0.24]], "relaxed_in": "r²SCAN+rVV10", "starting_structure": "a calculated one from the Open Quantum Materials Database"}, "ground_state": {"method": "r²SCAN+rVV10", "program": "dft", "energy_above_hull_meV_per_atom": 0, "magnetic_order": "antiferromagnetic", "kind_of_order_is_decided_in_this_method": false}, "notes_on_the_results": {"notes": ["The plasma frequency is 2.64 eV in the ab plane and 0.11 along c, with a root mean square of 2.16. On their own k-mesh, these sums have 0.29 states per eV and atom at the Fermi level.", "The resistivity times λ is 29.7 × 10⁻¹⁶ Ω m² in the ab plane and 11000 along c, with a harmonic mean of 44.6. A product of over 999 isn't given as a value, since it is only rough, and the k-mesh's noise can make it far too low.", "A plasma frequency under 0.2 eV may be mostly the k-mesh's noise.", "The remaining notes are on the crystal's structure and ground state.", "The magnetic order is undecided, since the lowest states are too close to rank with confidence.", "Spin–orbit coupling takes the ground state's density of states at the Fermi level from 0.32 to 0.59 per eV per atom. So large a change may come from a sharp peak, and is then unreliable."]}, "run_times": {"this_property": ["r²SCAN+rVV10 single point with band energies, 5 runs (8 atoms, 1,024 k-points, spin-polarised): from 25 s (bands at 111 k-points) to 40 s (bands at 320 k-points) on 16 vCPUs, summing to 2.8 min.", "BoltzTraP2, band interpolation and Boltzmann transport, 3 runs (8 atoms, 12 bands): from 4 s (111 irreducible k-points) to 7 s (299 irreducible k-points) on 4 vCPUs (AMD EPYC), summing to 17 s.", "Together these used 46 vCPU-minutes."]}}